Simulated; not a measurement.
{"formula": "KBiSnI6", "space_group": "P312", "property": "Bader charges", "method": {"name": "r²SCAN+rVV10, with Bader's analysis of the density", "program": "our DFT code", "known_error": "In our tests on over 100 crystals, our DFT code's and VASP's mean charges of an element differed by 0.01 e in the median, and by about 0.3 e at most, in perchlorates, where our DFT code's match a calculation with all the electrons."}, "notes": ["A Bader charge is not an oxidation state: in a salt it's usually smaller, and in an alloy it also counts how the atoms share the space.", "Our own script averages the atoms' charges, and gives any maximum of the density on a bond between two like atoms of a non-metal or metalloid to those atoms.", "The values leave out spin–orbit coupling.", "The remaining notes are on the crystal's structure and ground state.", "Without spin–orbit coupling, the gap in r²SCAN+rVV10 of a compound of Pb, Bi or Po can be far wider than the real one, as it is in PbTe and Bi₂Te₃.", "With spin–orbit coupling a gap in r²SCAN+rVV10 is usually too narrow, so it needn't be nearer the real one than the gap without."], "structure": {"cell": {"a": 7.944, "c": 7.432}, "sites": [["K", "1a", 0, 0, 0], ["Bi", "1d", "1/3", "2/3", 0.5], ["Sn", "1f", "2/3", "1/3", 0.5], ["I", "6l", 0.0076, 0.368, 0.2535]], "relaxed_in": "r²SCAN+rVV10", "starting_structure": "a calculated one from the Alexandria database"}, "values": {"mean_charges_e": {"K": 0.83, "Bi": 1.23, "Sn": 1.0, "I": -0.51}, "mean_basin_volumes_Å3": {"K": 22.9, "Bi": 24.5, "Sn": 25.1, "I": 54.0}}, "ground_state": {"method": "r²SCAN+rVV10", "program": "our DFT code", "energy_above_hull_meV_per_atom": 32, "magnetic_order": "none"}, "notes_on_the_results": {"notes": ["The basins leave out 2% of the cell, where the density is under 0.001 electrons per bohr³."]}, "run_times": {"this_property": ["Our DFT code, r²SCAN+rVV10 single point with Bader charges (9 atoms, 5×5×5 k-mesh): 49 s on 4 vCPUs (Intel Xeon)."]}}